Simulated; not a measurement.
{"material": "P6/mmm YSi₂(10-10) on I4/mmm MoSi₂(001)", "family": "joints between two conductors", "design": {"substrate": "MoSi2", "film": "YSi2 P6/mmm", "fit": 1}, "method": "One abrupt interface between two stoichiometric slabs in vacuum, at 0 K, with the film strained to the substrate. Indices are on the axes of each space group's standard setting. Each crystal was relaxed beforehand in r²SCAN+rVV10 in VASP. The learned potential PET-MAD ranked its faces and endings, and with D3 chose the arrangement, and but for magnetic metals and some other magnets set the film's thinning and inner displacements and each slab's far face, which DFT holds as they are. r²SCAN+rVV10 in our DFT code (PAW, 480 eV, dipole correction) relaxed up to 6 Å on each side of the interface, and the same atoms of each slab alone, for up to three pairs of endings. The values are those of the pair with the highest work of separation less the cost of its two cuts, which is the potential's less what the bare slabs gain in DFT.", "check_against_measurements": {"summary": "The works were compared with published values for 30 pairs. The 6 pairs of solid elements, whose values rest on estimated surface energies, were 0.27 J/m² off (root mean square), but the 24 of a metal on a carbide, nitride or boride, mostly measured as liquid drops and then raised by 28% (the median by which the solid metals' calculated surface energies exceed their liquids' measured surface tensions), were 1.3 J/m² too high on average, and their differences hardly beat predicting none (1.15 against 1.26 J/m²). The work functions of 41 faces, nearly all of elements, were 0.31 eV off, and 0.11 eV too low on average. Works between other compounds, and the distance, are unchecked. About a fifth of the library was added after this comparison: most of its magnets, ordered alloys and semimetals, every crystal of over 24 atoms, and those with Pr, Nd or a noble gas.", "properties": {"work of separation": {"bar": "missed, with an error in a change of 1.18 J/m², against a bar of 0.45 and 1.44 for predicting no change", "least_change_taken_as_resolved": "1.45 J/m²"}, "contact potential": {"bar": "missed, with an error in a change of 0.41 eV, against a bar of 0.30 and 0.82 for predicting no change", "least_change_taken_as_resolved": "0.45 eV"}}}, "warnings": ["Nothing tests how far the two crystals would react in time, or whether this interface could be grown. Other faces, endings or oxygen contents can give very different values."], "substrate": {"formula": "MoSi2", "space_group": "I4/mmm", "lattice_lengths_A": [3.198, 3.198, 7.817], "face": "(001)", "cells_in_the_ending": 1, "outer_planes_before_relaxing": "Si, Mo at 1.3 Å, Si at 2.6 Å", "on_the_relaxed_bare_face": "each element's outermost atom lies at a depth of 0.0 Å for Si and 1.2 Å for Mo", "bare_work_function_eV": 4.61}, "film": {"formula": "YSi2", "space_group": "P6/mmm", "lattice_lengths_A": [4.067, 4.067, 3.975], "face": "(10-10)", "cells_in_the_ending": 1, "outer_planes_before_relaxing": "Si, Y at 1.2 Å, Si at 2.3 Å", "on_the_relaxed_bare_face": "each element's outermost atom lies at a depth of 0.0 Å for Si and 1.1 Å for Y", "note": "The lattice lengths are the unstrained crystal's, and the bare levels the strained film's.", "bare_work_function_eV": 4.57}, "fit": "5 cells of YSi₂(10-10) on 8 of MoSi₂(001), with [2-423] along [110], in 81.8 Å² and 132 atoms; the film is strained by +1.8% and −0.5% in the plane and −0.1% along its normal", "values": {"work_of_separation_J_per_m2": 2.25, "shortest_distance_across_A": 2.24, "contact_potential_eV": -0.03}, "standard_errors": {}, "definitions": {"work_of_separation_J_per_m2": "The energy to part the interface into two relaxed slabs, with the film still strained.", "shortest_distance_across_A": "The shortest distance between an atom of the substrate and one of the film.", "contact_potential_eV": "The film's work function less the substrate's, on the bare faces that join."}, "search": ["the learned potential PET-MAD, with D3's dispersion, relaxed 32 placings, and has a work of separation of 2.10 J/m² for this one", "MoSi₂ ends, before relaxing and in one cell of its face, in Si, Mo at 1.3 Å, Si at 2.6 Å", "YSi₂ ends, before relaxing and in one cell of its face, in Si, Y at 1.2 Å, Si at 2.3 Å"], "other_endings": [], "bonding": "shortest distance across 2.24 Å (Si–Si, the film's atom first); contacts within 1.17 times their covalent radii and 0.7 Å of both atoms' shortest: Si–Si 12.2 per nm² at 2.24–2.59 Å, Si–Mo 6.1 per nm² at 2.68–2.84 Å, Y–Si 4.9 per nm² at 3.00–3.05 Å, Y–Mo 1.2 per nm² at 3.94 Å", "structure": {"cell_A": [[6.396, 6.396, 0.0], [-6.396, 6.396, 0.0], [0.0, 0.0, 38.4]], "symbols": "Si Mo Si Si Mo Si Si Mo Si Si Mo Si Si Mo Si Si Mo Si Si Mo Si Si Mo Si Si Mo Si Si Mo Si Si Mo Si Si Mo Si Si Mo Si Si Mo Si Si Mo Si Si Mo Si Si Mo Si Si Mo Si Si Mo Si Si Mo Si Si Mo Si Si Mo Si Si Mo Si Si Mo Si Si Y Si Si Y Si Si Y Si Si Y Si Si Y Si Si Y Si Si Y Si Si Y Si Si Y Si Si Y Si Si Y Si Si Y Si Si Y Si Si Y Si Si Y Si Si Y Si Si Y Si Si Y Si Si Y Si Si Y Si", "substrate_atoms": 72, "positions_from_the_learned_potential_A": [[-1.6, 4.79, 6.92], [3.2, 9.59, 8.16], [-1.6, 4.8, 9.42], [-0.0, 6.4, 10.72], [-1.6, 4.8, 12.0], [3.2, 9.59, 13.28], [-1.59, 4.83, 14.58], [3.2, 9.58, 15.85], [-1.84, 4.82, 17.11], [-1.6, 7.99, 6.92], [-3.2, 6.39, 8.16], [-1.6, 7.99, 9.42], [-0.0, 9.59, 10.72], [-1.6, 7.99, 12.0], [-3.21, 6.4, 13.28], [-1.61, 7.96, 14.57], [-3.24, 6.41, 15.88], [-1.72, 8.02, 17.12], [-4.79, 7.99, 6.92], [-0.0, 12.79, 8.16], [-4.8, 7.99, 9.42], [3.2, 3.2, 10.72], [1.6, 1.6, 12.0], [-6.39, 6.4, 13.29], [1.57, 1.61, 14.58], [-6.38, 6.4, 15.84], [1.56, 1.76, 17.14], [1.6, 4.79, 6.92], [-0.0, 3.2, 8.16], [1.6, 4.8, 9.42], [3.2, 6.4, 10.72], [1.6, 4.8, 12.0], [-0.0, 3.21, 13.27], [1.6, 4.83, 14.58], [-0.0, 3.25, 15.85], [1.71, 4.85, 17.15], [1.6, 7.99, 6.92], [-0.0, 6.39, 8.16], [1.6, 7.99, 9.42], [3.2, 9.59, 10.72], [1.6, 7.99, 12.0], [0.0, 6.4, 13.28], [1.58, 7.97, 14.57], [-0.0, 6.4, 15.84], [1.85, 7.93, 17.12], [1.6, 11.19, 6.92], [-0.0, 9.59, 8.16], [1.6, 11.19, 9.42], [-3.2, 6.4, 10.72], [1.6, 11.19, 12.0], [-0.0, 9.59, 13.27], [1.58, 11.2, 14.58], [-0.02, 9.55, 15.84], [1.55, 10.88, 17.12], [-1.6, 11.19, 6.92], [-3.2, 9.59, 8.16], [-1.6, 11.19, 9.42], [6.4, 6.4, 10.72], [4.8, 4.8, 12.0], [3.2, 3.2, 13.27], [-1.56, 11.19, 14.57], [3.19, 3.21, 15.85], [-1.58, 11.11, 17.12], [4.8, 7.99, 6.92], [3.2, 6.39, 8.16], [4.8, 7.99, 9.42], [-0.0, 3.2, 10.72], [-1.6, 1.6, 12.0], [3.21, 6.4, 13.27], [-1.56, 1.58, 14.57], [3.25, 6.38, 15.83], [-1.56, 1.79, 17.13], [1.17, 10.13, 31.48], [-2.67, 5.02, 30.39], [-3.95, 7.58, 29.2], [-4.58, 5.65, 28.0], [-2.03, 6.94, 26.8], [-4.59, 5.66, 25.69], [1.17, 10.14, 24.51], [-2.67, 5.03, 23.4], [-3.91, 7.55, 22.17], [-4.52, 5.63, 20.89], [-1.97, 6.97, 19.89], [-4.48, 6.23, 18.47], [-0.11, 6.29, 31.48], [2.45, 7.58, 30.39], [1.17, 10.14, 29.2], [0.53, 8.21, 28.0], [3.09, 9.5, 26.8], [0.53, 8.22, 25.69], [-0.11, 6.3, 24.51], [2.44, 7.58, 23.39], [1.23, 10.13, 22.17], [0.55, 8.24, 20.93], [3.08, 9.48, 19.63], [0.16, 8.5, 18.51], [-1.39, 2.46, 31.48], [1.17, 3.74, 30.39], [-0.11, 6.3, 29.2], [-0.75, 4.38, 28.0], [1.81, 5.66, 26.8], [-0.75, 4.38, 25.69], [-1.39, 2.46, 24.51], [1.16, 3.73, 23.36], [-0.14, 6.31, 22.19], [-0.82, 4.37, 20.91], [1.76, 5.63, 20.07], [-0.19, 4.2, 18.5], [3.73, 5.01, 31.48], [6.28, 6.3, 30.39], [-1.39, 2.46, 29.2], [4.37, 6.93, 28.0], [0.53, 1.82, 26.8], [4.36, 6.94, 25.69], [3.73, 5.02, 24.51], [6.29, 6.31, 23.36], [-1.44, 2.49, 22.18], [4.32, 6.99, 20.92], [0.55, 1.81, 20.02], [4.02, 6.54, 18.49], [-3.95, 7.57, 31.48], [-1.39, 8.86, 30.39], [3.72, 5.02, 29.2], [3.09, 3.1, 28.0], [-0.75, 10.77, 26.8], [3.09, 3.1, 25.69], [-3.95, 7.58, 24.51], [-1.38, 8.87, 23.34], [3.74, 5.05, 22.19], [-3.28, 9.5, 20.93], [-0.75, 10.9, 19.99], [3.16, 3.21, 18.52]], "relaxed_positions_A": [[-1.6, 4.79, 6.92], [3.2, 9.59, 8.16], [-1.6, 4.8, 9.42], [-0.0, 6.4, 10.72], [-1.6, 4.8, 12.0], [3.2, 9.59, 13.28], [-1.6, 4.83, 14.6], [3.2, 9.59, 15.87], [-1.83, 4.82, 17.14], [-1.6, 7.99, 6.92], [-3.2, 6.39, 8.16], [-1.6, 7.99, 9.42], [-0.0, 9.59, 10.72], [-1.6, 7.99, 12.0], [-3.21, 6.39, 13.28], [-1.61, 7.95, 14.59], [-3.24, 6.42, 15.92], [-1.7, 7.99, 17.14], [-4.79, 7.99, 6.92], [-0.0, 12.79, 8.16], [-4.8, 7.99, 9.42], [3.2, 3.2, 10.72], [1.6, 1.6, 12.0], [-6.39, 6.4, 13.29], [1.56, 1.61, 14.6], [-6.39, 6.4, 15.9], [1.58, 1.78, 17.16], [1.6, 4.79, 6.92], [-0.0, 3.2, 8.16], [1.6, 4.8, 9.42], [3.2, 6.4, 10.72], [1.6, 4.8, 12.0], [-0.0, 3.21, 13.28], [1.61, 4.84, 14.6], [0.0, 3.25, 15.91], [1.7, 4.81, 17.15], [1.6, 7.99, 6.92], [-0.0, 6.39, 8.16], [1.6, 7.99, 9.42], [3.2, 9.59, 10.72], [1.6, 7.99, 12.0], [-0.0, 6.4, 13.28], [1.59, 7.96, 14.6], [0.0, 6.39, 15.86], [1.8, 7.96, 17.14], [1.6, 11.19, 6.92], [-0.0, 9.59, 8.16], [1.6, 11.19, 9.42], [-3.2, 6.4, 10.72], [1.6, 11.19, 12.0], [0.0, 9.58, 13.28], [1.57, 11.21, 14.61], [-0.01, 9.54, 15.89], [1.57, 10.91, 17.16], [-1.6, 11.19, 6.92], [-3.2, 9.59, 8.16], [-1.6, 11.19, 9.42], [6.4, 6.4, 10.72], [4.8, 4.8, 12.0], [3.2, 3.2, 13.28], [-1.56, 11.19, 14.61], [3.2, 3.2, 15.88], [-1.56, 11.04, 17.16], [4.8, 7.99, 6.92], [3.2, 6.39, 8.16], [4.8, 7.99, 9.42], [-0.0, 3.2, 10.72], [-1.6, 1.6, 12.0], [3.21, 6.4, 13.28], [-1.56, 1.58, 14.61], [3.24, 6.38, 15.92], [-1.59, 1.84, 17.16], [1.19, 10.16, 31.47], [-2.64, 5.05, 30.38], [-3.92, 7.61, 29.19], [-4.56, 5.69, 27.99], [-2.0, 6.97, 26.79], [-4.56, 5.69, 25.68], [1.2, 10.17, 24.51], [-2.64, 5.06, 23.38], [-3.91, 7.58, 22.16], [-4.51, 5.67, 20.84], [-1.9, 6.97, 19.96], [-4.35, 6.28, 18.45], [-0.08, 6.32, 31.47], [2.47, 7.61, 30.38], [1.19, 10.17, 29.19], [0.56, 8.24, 27.99], [3.11, 9.53, 26.79], [0.55, 8.25, 25.68], [-0.08, 6.33, 24.51], [2.48, 7.62, 23.39], [1.25, 10.2, 22.19], [0.6, 8.29, 20.95], [3.13, 9.55, 19.81], [0.15, 8.58, 18.56], [-1.36, 2.49, 31.47], [1.2, 3.77, 30.38], [-0.09, 6.33, 29.19], [-0.72, 4.41, 27.99], [1.83, 5.69, 26.79], [-0.72, 4.41, 25.68], [-1.36, 2.49, 24.51], [1.18, 3.76, 23.37], [-0.08, 6.35, 22.18], [-0.75, 4.41, 20.92], [1.82, 5.75, 20.02], [-0.18, 4.25, 18.56], [3.75, 5.05, 31.47], [6.31, 6.33, 30.38], [-1.37, 2.49, 29.19], [4.4, 6.96, 27.99], [0.55, 1.85, 26.79], [4.39, 6.97, 25.68], [3.75, 5.05, 24.51], [6.32, 6.34, 23.37], [-1.39, 2.52, 22.19], [4.37, 7.05, 20.9], [0.55, 1.81, 20.01], [4.26, 6.5, 18.5], [-3.92, 7.6, 31.47], [-1.36, 8.89, 30.38], [3.75, 5.05, 29.19], [3.12, 3.13, 27.99], [-0.72, 10.81, 26.79], [3.11, 3.13, 25.68], [-3.92, 7.61, 24.51], [-1.35, 8.91, 23.37], [3.75, 5.1, 22.18], [-3.29, 9.54, 20.97], [-0.73, 10.91, 20.09], [3.2, 3.21, 18.56]], "largest_force_eV_per_A": 0.065}, "run_times": ["structure search with the learned potential PET-MAD and D3 (132 atoms): 197 s on 16 vCPUs (AMD EPYC).", "r²SCAN+rVV10 relaxation of a slab in our DFT code, 3 runs (60 to 132 atoms): 83 to 252 s each on 16 vCPUs (AMD EPYC, Intel Xeon).", "r²SCAN+rVV10 single point of a slab in our DFT code, 3 runs (60 to 132 atoms): 43 to 205 s each on 16 vCPUs (AMD EPYC, Intel Xeon)."]}